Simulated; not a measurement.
{"title": "Ordered monolayers of R–SH (R = butyl) on bare monoclinic WO₃(001)", "method": "Plane-wave PAW DFT in VASP 6.6.1, at 0 K with no vibrations. rev-vdW-DF2 relaxed the structures, and r²SCAN+rVV10, optB88-vdW and BEEF-vdW are single points on those. The three vdW-DFs use VASP's recommended PAW datasets at 500 eV, and r²SCAN+rVV10 harder ones at 600 eV. The single points have real-space projectors, a dipole correction and on a metal a finer mesh of k-points than the relaxations. Smearing is Gaussian, of 0.15 eV on a metal and otherwise 0.03, and energies are extrapolated to none. At each density, rigid molecules with extended chains were packed from random starts, the learned potential PET-MAD-S with D3 relaxed and varied the best of those, and DFT relaxed the lowest few. The free molecule is the lowest of up to four conformers, with its chain extended. A second search on the potential began from the lowest arrangements of the heads and their protons that it had found with ethyl tails. Where a layer seemed to lie too high it had a further start, which was built from a like layer with another tail or on a like face, or came from a longer search on the potential.", "known_errors": "This kind of calculation missed our marks against measured monolayers, each of which was compared at its measured density, or else at the one with the lowest energy per molecule. For 33 layers the change of work function was off by 0.5 to 0.6 eV (69 to 87%, by the functional), mostly too negative, which is about as poor as guessing one value. Only 8 of those were measured from a clean face, and there rev-vdW-DF2 was off by 0.4 eV (56%). The tilts of 22 were off by 23° (109%), mostly too large. The thicknesses of 13 were off by 18%, and the densities of 18 by 19%, both mostly too small. The energies are unchecked. A second, harder search of 55 random layers found a packing over 0.1 eV lower for 3 of them, by up to 0.3 eV (16%). It moved their changes of work function, which depend strongly on the packing, by about 0.14 eV (12%) on average, and by up to 1.6 eV. Finer k-points moved 16 layers' energies by at most 0.02 eV (0.3% on average). The layer is a perfect crystal with at most three molecules in its cell, on a flat face. So small a cell can space the heads unevenly, which overstates a layer's crowding. A real layer has disordered chains, domains and pinholes, and may rebuild the face, as thiolates do on Cu, Ag and Au by binding adatoms. The search started from the stated form of the head, with acidic protons free to move, so another form may be lower. No barrier to forming the layer, or to its falling apart, was calculated. The energies leave out the entropy that a gas loses on binding, and any solvent, so they don't by themselves say which density forms. ", "face": {"name": "bare monoclinic WO₃(001)", "made": "The slab was cut from the bulk crystal, with 4 layers of octahedra, of which the lowest 2 are held. Half of the outer W keep their upright O. Its back is bare and relaxed. It keeps the lattice constants of r²SCAN+rVV10, and was relaxed again in each layer's own cell.", "caveat": "The crystal's relaxed lattice is up to 2.5% from the measured one (Acta Cryst. B 25, 1420), and the slab's W planes lie 3 to 4% further apart than in that relaxed crystal."}, "molecule": {"formula": "C₄H₁₀S", "smiles": "SCCCC", "R": "butyl"}, "equation": "R–SH → RS* + H*", "notation": "* marks what is on the face, and a negative energy is downhill from the clean face and the gas. The H* is on one of the face's anions. A tilt is from the face's normal, and the thickness runs from the clean face's highest atom to each molecule's highest, both other than H, and is averaged over the cell's molecules. The change of work function is that of the vacuum level over the face, against that under the slab. It leaves out band bending.", "layers": [{"molecules_per_nm²": 3.69, "area_per_molecule_Å²": 27.1, "molecules_in_the_cell": 2, "k_points": "2×2", "energy_of_the_equation_per_molecule_eV": {"rev-vdW-DF2": -1.2, "r²SCAN+rVV10": -1.24, "optB88-vdW": -1.4, "BEEF-vdW": -0.8}, "energy_per_area_in_rev-vdW-DF2_eV_per_nm²": -4.4, "change_of_work_function_eV": {"rev-vdW-DF2": -1.93, "r²SCAN+rVV10": -1.95, "optB88-vdW": -1.93, "BEEF-vdW": -1.9}, "tilt_of_each_tail_degrees": [35, 34], "thickness_Å": 4.5, "gauche_bonds_within_the_cell's_tails": 0, "each_molecule's_bonds_to_the_face_Å": ["S–W 2.83", "S–W 2.81"], "packings_relaxed_with_the_potential": 403, "DFT's_other_packings_above_it_eV_per_molecule": [0.03, 0.29], "doubts": ["Some of these results are doubtful; see the notes after them."], "notes_on_the_results": {"doubts": ["Protons moved as it relaxed. In each cell the molecules have given none to the face, where by the equation they give 2. The values are of the relaxed structure."]}}, {"molecules_per_nm²": 1.84, "area_per_molecule_Å²": 54.2, "molecules_in_the_cell": 1, "k_points": "2×2", "energy_of_the_equation_per_molecule_eV": {"rev-vdW-DF2": -1.15, "r²SCAN+rVV10": -1.25, "optB88-vdW": -1.37, "BEEF-vdW": -0.75}, "energy_per_area_in_rev-vdW-DF2_eV_per_nm²": -2.1, "change_of_work_function_eV": {"rev-vdW-DF2": -1.34, "r²SCAN+rVV10": -1.35, "optB88-vdW": -1.34, "BEEF-vdW": -1.32}, "tilt_of_each_tail_degrees": [80], "thickness_Å": 2.1, "gauche_bonds_within_the_cell's_tails": 0, "each_molecule's_bonds_to_the_face_Å": ["S–W 2.86"], "packings_relaxed_with_the_potential": 173, "DFT's_other_packings_above_it_eV_per_molecule": [0.01, 0.01, 0.02], "doubts": ["Some of these results are doubtful; see the notes after them."], "notes_on_the_results": {"doubts": ["Protons moved as it relaxed. In each cell the molecules have given none to the face, where by the equation they give 1. The values are of the relaxed structure."]}}], "between_the_densities": {"molecules_per_nm²_with_the_lowest_energy_per_molecule": {"rev-vdW-DF2": 3.69, "r²SCAN+rVV10": 1.84, "optB88-vdW": 3.69, "BEEF-vdW": 3.69}, "one_density_is_within_0.05_eV_of_the_lowest_in_every_method": true, "energy_of_each_added_molecule_eV": {"from 1.84 to 3.69 per nm²": {"rev-vdW-DF2": -1.3, "r²SCAN+rVV10": -1.2, "optB88-vdW": -1.4, "BEEF-vdW": -0.9}}, "note": "An added molecule's energy is a small difference between two layers, which magnifies their errors several times."}, "structure_of_one_layer": {"molecules_per_nm²": 3.69, "cell_Å": [[5.187, 5.208, 0.0], [-5.229, 5.208, 0.0], [0.0, 0.0, 42.0]], "atoms_Å": ["O -0.80 6.32 1.00 held", "O -1.10 1.44 1.01 held", "O 2.88 4.85 2.70 held", "O -2.56 7.49 2.78 held", "O -4.86 5.13 2.78 held", "W 4.05 6.33 2.66 held", "W -1.08 6.26 2.66 held", "O -2.29 4.81 2.75 held", "O 0.05 7.77 3.19 held", "W -3.74 3.76 3.41 held", "W 1.56 3.66 3.41 held", "O 0.37 5.11 3.17 held", "O 2.63 7.51 3.17 held", "O 0.11 2.53 3.24 held", "O 4.07 5.95 4.96 held", "O -1.42 6.23 4.98 held", "O 1.92 3.69 5.10 held", "O -3.69 4.07 5.10 held", "O 0.40 7.39 6.67 held", "O -2.21 2.54 6.73 held", "O 0.05 4.71 6.72 held", "W -1.01 6.20 6.66 held", "W -1.07 1.10 6.66 held", "O 0.46 2.13 6.73 held", "O 2.63 5.15 7.22 held", "W 1.60 3.62 7.29 held", "W -3.71 3.69 7.29 held", "O -0.02 9.96 7.22 held", "O -2.19 7.70 7.23 held", "O -2.53 5.11 7.28 held", "O -0.68 6.24 8.86 held", "O -0.98 1.37 8.87 held", "O 1.51 8.45 9.00", "O 1.19 3.59 9.01", "O 3.12 4.65 10.55", "O -2.56 7.26 10.63", "O -4.63 5.12 10.65", "W 4.23 6.15 10.59", "W -1.04 6.20 10.59", "O -2.03 4.61 10.65", "O 0.02 7.75 11.12", "W 1.61 8.75 11.17", "W 1.57 3.60 11.17", "O 0.54 5.16 11.12", "O 2.68 7.22 11.12", "O 0.08 2.49 11.21", "O 4.23 5.75 12.76", "O -1.35 6.14 12.78", "O 2.00 3.59 12.88", "O -3.51 3.88 12.90", "O 0.60 7.18 14.53", "O -1.93 2.43 14.62", "O 0.11 4.58 14.60", "W -0.97 6.16 14.51", "W 4.33 6.03 14.51", "O 0.66 1.93 14.58", "O 2.74 5.09 15.05", "W 1.64 3.54 15.08", "W 1.74 8.67 15.09", "O 0.12 9.75 15.04", "O -1.99 7.67 15.05", "O -2.44 5.05 15.11", "O 1.74 8.31 16.80", "O 1.32 3.49 16.80", "S -0.48 6.23 17.29", "C -2.04 5.75 18.11", "C -1.80 5.03 19.43", "C -3.11 4.58 20.08", "C -2.89 3.82 21.39", "H -2.62 5.12 17.43", "H -2.59 6.70 18.25", "H -1.16 4.15 19.25", "H -1.24 5.69 20.13", "H -3.76 5.46 20.26", "H -3.65 3.93 19.36", "H -2.27 2.92 21.21", "H -3.84 3.49 21.83", "H -2.36 4.44 22.13", "S 4.49 6.47 17.28", "C 3.97 4.91 18.07", "C 3.29 5.15 19.41", "C 2.82 3.84 20.06", "C 2.11 4.07 21.39", "H 4.90 4.33 18.18", "H 3.31 4.37 17.39", "H 3.98 5.68 20.10", "H 2.42 5.81 19.26", "H 2.14 3.33 19.36", "H 3.69 3.17 20.20", "H 2.77 4.56 22.12", "H 1.77 3.12 21.83", "H 1.23 4.71 21.26", "H 3.29 7.12 17.38", "H 0.13 5.02 17.37"]}, "run_times": ["rev-vdW-DF2 relaxation of a molecule in VASP, with the learned potential PET-MAD-S choosing the steps, 2 runs (15 atoms): 190 to 277 s each on 32 vCPUs (AMD EPYC).", "single points of a molecule in VASP, in rev-vdW-DF2, optB88-vdW, BEEF-vdW (15 atoms): 207 s on 32 vCPUs (Intel Xeon).", "single points of a molecule in VASP, in r²SCAN+rVV10 (15 atoms): 176 s on 32 vCPUs (Intel Xeon).", "search over packings with the learned potential PET-MAD-S and D3, 6 runs (82 to 94 atoms): 599 to 1,221 s each on 32 vCPUs (AMD EPYC, Intel Xeon).", "rev-vdW-DF2 relaxation in VASP, with the learned potential PET-MAD-S choosing the steps, 10 runs (64 to 94 atoms): 776 to 2,734 s each on 32 vCPUs (AMD EPYC, Intel Xeon).", "single points in VASP, in rev-vdW-DF2, optB88-vdW, BEEF-vdW, 3 runs (64 to 94 atoms): 474 to 1,211 s each on 32 vCPUs (AMD EPYC, Intel Xeon).", "single points in VASP, in r²SCAN+rVV10, 3 runs (64 to 94 atoms): 614 to 994 s each on 32 vCPUs (AMD EPYC, Intel Xeon).", "single points in VASP, in rev-vdW-DF2, with spin, 2 runs (79 to 94 atoms): 356 to 838 s each on 32 vCPUs (AMD EPYC, Intel Xeon).", "search over packings with the learned potential PET-MAD-S and D3, 6 runs (73 to 79 atoms): 320 to 585 s each on 16 vCPUs (AMD EPYC, Intel Xeon)."]}